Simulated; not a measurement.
{"formula": "La2Zr2O7", "space_group": "C2/m", "property": "point defect", "of": {"defect": "interstitial Zr"}, "method": {"name": "HSE06 supercell at one k-point, with the atoms held where r²SCAN left them after a search in PBEsol, and corrected for its size", "program": "VASP 6.6.1, with our DFT code for the band gap and the permittivities, and pydefect 0.10.1 for the correction"}, "notes": ["Charges from +4 to −4 were calculated, in a supercell of 55 atoms whose images lie 9.9 Å apart. There, at one mean-value k-point, away from Γ, VASP relaxed 21 defect structures with PBEsol, and then, with r²SCAN, the best at each charge that the defect held. A relaxation stops, often at its first step in the second functional, once it is predicted to gain under 4 meV more in the first or 8 meV in the second, and that gain is counted. One that runs out of steps may have up to 50 meV left. The size correction (after Kumagai and Oba) uses a static permittivity of 10.1 to 15.3 by axis.", "Where Zr has a partly filled d or f shell, its levels are less sure, since its structures and spins come from semilocal functionals, and a hybrid too can misplace such a shell. Much of the conduction-band bottom lies on La, whose 4f levels r²SCAN misplaces, so the defect's levels are less sure than usual.", "Each charge's spin was chosen at a k-point that splits degenerate levels, and in PBEsol unless another came close there, so a higher one may be the true one. Only its likeliest places were calculated, so a lower one may have been missed. Only the nearest neighbours are listed, so longer bonds may be left out.", "The remaining notes are on the crystal's structure and ground state.", "The gap in r²SCAN is typically 20 to 30% too narrow, by our tests."], "caution": "Some of these results are doubtful; see the notes after them.", "structure": {"cell": {"a": 7.189, "b": 10.04, "c": 5.651, "beta": 100.51}, "sites": [["La", "4g", 0, 0.3072, 0], ["Zr", "4i", 0.2531, 0, 0.4023], ["O", "2c", 0, 0, 0.5], ["O", "4i", 0.4412, 0, 0.7195], ["O", "8j", 0.2327, 0.1642, 0.2057]], "relaxed_in": "r²SCAN", "starting_structure": "a calculated one from the Alexandria database"}, "values": {"host_band_gap_eV": 5.64, "stable_charges": [4, 3, 2, 1, 0, -1], "transition_levels": [{"charges": "+4/+3", "above_valence_band_eV": 3.21, "below_conduction_band_eV": 2.43}, {"charges": "+3/+2", "above_valence_band_eV": 3.9, "below_conduction_band_eV": 1.74}, {"charges": "+2/+1", "above_valence_band_eV": 4.52, "below_conduction_band_eV": 1.11}, {"charges": "+1/0", "above_valence_band_eV": 4.92, "below_conduction_band_eV": 0.72}, {"charges": "0/-1", "above_valence_band_eV": 5.46, "below_conduction_band_eV": 0.18}]}, "ground_state": {"method": "r²SCAN", "program": "our DFT code", "energy_above_hull_meV_per_atom": 156, "magnetic_order": "none"}, "notes_on_the_results": {"notes": ["VASP then ran HSE06 on eight of the defect's structures and on the perfect cell, with the atoms held. Those are the states that were stable in r²SCAN or might become so, with any other spin that lay lowest in PBEsol but that neither of the two could hold, and the hybrid hasn't tested any other charge. The valence-band top is the perfect cell's highest level, moved by r²SCAN's step from its k-point to the true top, and the gap of 5.6 eV is HSE06's by our DFT code.", "As the Fermi level rises through the gap, the defect's charge goes from +4 to +3, then +2, then +1, then 0, then −1. (+4/+3) lies 3.21 eV above the valence-band top and 2.43 eV below the conduction-band bottom. (+3/+2) lies 3.90 eV above the valence-band top and 1.74 eV below the conduction-band bottom. (+2/+1) lies 4.52 eV above the valence-band top and 1.11 eV below the conduction-band bottom. (+1/0) lies 4.92 eV above the valence-band top and 0.72 eV below the conduction-band bottom. (0/−1) lies 5.46 eV above the valence-band top and 0.18 eV below the conduction-band bottom.", "Counting from the valence-band top, the study from r²SCAN's energies, in the same gap, has (+4/+3) at 3.16 eV; (+3/+2) at 3.84 eV; (+2/+1) at 4.28 eV; (+1/0) at 4.77 eV; (0/−1) at 5.25 eV; (−1/−3) at 5.63 eV.", "At a charge of +4, it has 6 O at 2.08 to 2.19 Å, and 3 O atoms have moved 0.6 to 0.8 Å towards it. At a charge of +3, with one unpaired electron and 66% of the atoms' spin on one Zr, it has 6 O at 2.13 to 2.27 Å, and one O atom has moved 0.8 Å towards it. At a charge of +2, it has 6 O at 2.18 to 2.28 Å, and one O atom has moved 0.8 Å towards it. At a charge of +1, with one unpaired electron and 74% of the atoms' spin on two Zr, it has 5 O at 2.13 to 2.34 Å, and 2 O atoms have moved 0.7 Å off their sites. At a charge of 0, it has 5 O at 2.18 to 2.42 Å.", "HSE06 often makes so wide a gap too narrow, by a few tenths of an eV or, in the widest, by over 2 eV, so levels may lie further from one edge or both than is given, and one just inside the true gap may be missed.", "The remaining notes are on the crystal's structure and ground state.", "The crystal lies 156 meV per atom above another structure of this formula, a measured one (COD 2002248) in space group Fd-3m."], "on_the_method": {"known_error": "This sort of defect wasn't checked systematically, but donors' levels deeper than 0.1 eV were 0.3 eV from measured ones on average, and anion vacancies' 0.5 eV."}}, "run_times": {"this_property": ["Our DFT code, r²SCAN single point (11 atoms, 48 k-points): 8 s on 4 vCPUs (AMD EPYC).", "Our DFT code, HSE06 single point with band energies (11 atoms, 30 k-points, bands at 3 k-points): 62 s on 16 vCPUs (AMD EPYC).", "Our DFT code, r²SCAN single point with band energies (11 atoms, 80 k-points, bands at 4 k-points): 9 s on 4 vCPUs (AMD EPYC).", "Our DFT code, r²SCAN DFPT Γ-point phonons, permittivity and Born charges with their ground state (11 atoms, 48 k-points, further k-points of its own for the field's response): 24 s on 16 vCPUs (AMD EPYC).", "pydefect, finite-size charge corrections, 34 runs: 1 to 4 s each on 4 vCPUs, summing to 80 s.", "Its runs, timed or not, include those on the perfect crystal, and the semilocal search for the defect's structures."]}}